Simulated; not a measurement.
{"formula": "WCo2Ni", "space_group": "P4/mmm", "property": "plasma frequency and Fermi velocity", "method": {"name": "r²SCAN", "program": "The DFT code and BoltzTraP2 26.3.1", "known_error": "In our tests on 28 metals, its plasma frequencies missed the measured ones by 13% in the median and were mostly too high, most of all in the magnets Fe and FeSn, at 1.7 and 2.6 times the measured."}, "notes": ["BoltzTraP2 interpolated the bands from 3439 irreducible k-points. The sums over the Fermi surface are at 300 K, without spin–orbit coupling. The plasma frequency is Drude's, unscreened. All electrons are taken to have one mean free path λ, which isn't calculated. Correlations that make electrons heavier are left out.", "These are the figures of the magnetic order that is given, and can change much with that order.", "The remaining notes are on the crystal's structure and ground state.", "r²SCAN puts the magnetic metals Cr, Fe and Co too low in energy beside many of their compounds, so one that has been made can seem unstable, most of all where that element is among its competing phases.", "r²SCAN can give a metal moments that are too large, or that the real one lacks, and can choose the wrong order."], "structure": {"cell": {"a": 3.639, "c": 3.475}, "sites": [["W", "1a", 0, 0, 0], ["Co", "2e", 0, 0.5, 0.5], ["Ni", "1c", 0.5, 0.5, 0]], "relaxed_in": "r²SCAN", "starting_structure": "a calculated one from the Alexandria database"}, "values": {"plasma_frequency_eV": 2.39, "rms_fermi_velocity_1e5_m_per_s": 2.44, "resistivity_times_mean_free_path_1e-16_ohm_m2": 24.5, "lowest_plasma_frequency_eV": 2.29, "highest_plasma_frequency_eV": 2.45, "resistivity_times_mean_free_path_along_best_axis_1e-16_ohm_m2": 24.1, "resistivity_times_mean_free_path_along_worst_axis_1e-16_ohm_m2": 25.3}, "ground_state": {"method": "r²SCAN", "program": "dft", "energy_above_hull_meV_per_atom": 149, "magnetic_order": "antiferromagnetic"}, "notes_on_the_results": {"notes": ["The plasma frequency is 2.45 eV in the ab plane and 2.29 along c, with a root mean square of 2.39. On their own k-mesh, these sums have 0.43 states per eV and atom at the Fermi level.", "The resistivity times λ is 24.1 × 10⁻¹⁶ Ω m² in the ab plane and 25.3 along c, with a harmonic mean of 24.5."]}, "run_times": {"this_property": ["r²SCAN single point with band energies, 16 runs (8 atoms, 2,268 k-points, spin-polarised): from 30 s (bands at 424 k-points) to 68 s (bands at 320 k-points) on 16 vCPUs (Intel Xeon), summing to 12 min.", "BoltzTraP2, band interpolation and Boltzmann transport, 4 runs (8 atoms): from 4 s (16 bands, 90 irreducible k-points) to 14 s (18 bands, 1,274 irreducible k-points) on 4 vCPUs (AMD EPYC), summing to 28 s.", "BoltzTraP2, band interpolation and Boltzmann transport (8 atoms, 18 bands, 3,439 irreducible k-points): 65 s on 32 vCPUs (AMD EPYC).", "Together these used 3.8 vCPU-hours."]}}